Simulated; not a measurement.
{"formula": "AuInSe2", "space_group": "C2", "property": "electric field gradients and quadrupole couplings", "method": {"name": "r²SCAN+rVV10", "program": "dft", "known_error": "These runs use's own PAW data, which differ from the ground state's."}, "notes": ["The gradients are for atoms at rest. Vzz is the tensor's principal value of largest size. A coupling is the size of eQVzz/h, for the isotope's tabulated quadrupole moment Q (Stone, IAEA, INDC(NDS)-0833, 2021).", "Spin–orbit coupling is left out, which can move the gradients at and beside Au and In. In our tests it moved some heavy elements' by next to nothing, and Bi's in Bi₂Se₃ by over half.", "The remaining notes are on the crystal's structure and ground state.", "The gap in r²SCAN+rVV10 is typically 20 to 30% too narrow, by our tests."], "caution": "The crystal's structure or ground state is in some doubt; see the notes after the results.", "values": {"sites": {"Au": {"Vzz_1e21_V_per_m2": -43.9, "asymmetry": 0.12, "Vzz_axis": "towards a neighbouring Se", "isotope": "197Au", "quadrupole_coupling_size_MHz": 580, "highest_NQR_line_MHz": 291}, "In": {"Vzz_1e21_V_per_m2": 10.4, "asymmetry": 0.46, "isotope": "115In", "quadrupole_coupling_size_MHz": 193, "highest_NQR_line_MHz": 31.7}, "Se": {"Vzz_1e21_V_per_m2": -15.4, "asymmetry": 0.27}}}, "structure": {"cell": {"a": 5.088, "b": 6.443, "c": 6.415, "beta": 91.48}, "sites": [["Au", "2a", 0, 0, 0], ["In", "2b", 0, 0.7433, 0.5], ["Se", "4c", 0.1688, 0.4384, 0.2577]], "relaxed_in": "r²SCAN+rVV10", "starting_structure": "a calculated one from the Alexandria database"}, "ground_state": {"method": "r²SCAN+rVV10", "program": "dft", "energy_above_hull_meV_per_atom": 64, "magnetic_order": "none"}, "notes_on_the_results": {"notes": ["By Löwdin's projections in the DFT code, Au's d orbitals hold 9.72 electrons, and dxy + dx²−y² − (dxz + dyz)/2 − dz² is +0.19, with z along the axis of Vzz. These counts move charge from anions to cations, so they compare only between sites with like neighbours, and to about 0.03 electron. A positive imbalance makes Vzz more positive, but uneven p orbitals, which aren't counted, often outweigh it.", "The gradient at Au is less sure than the known error says. Those of linear gold(I) were 11 to 38% too small, and those of square-planar gold(III) up to 1.9 mm/s off, most of all where the measured one is near zero.", "The remaining notes are on the crystal's structure and ground state.", "Another structure of this formula, one from OQMD in space group I-42m, lies 49 meV per atom below the crystal."]}, "run_times": {"this_property": ["r²SCAN+rVV10 single point with electric field gradients (4 atoms, 360 k-points): 20 s on 4 vCPUs (Intel Xeon).", "r²SCAN+rVV10 single point (4 atoms, 360 k-points): 32 s on 4 vCPUs (Intel Xeon).", "Together these used 3.5 vCPU-minutes."]}}